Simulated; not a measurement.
{"formula": "GdCuGa3", "space_group": "I4mm", "property": "Bader charges", "method": {"name": "r²SCAN, with Bader's analysis of the density", "program": "our DFT code", "known_error": "In our tests on over 100 crystals, our DFT code's and VASP's mean charges of an element differed by 0.01 e in the median, and by about 0.3 e at most, in perchlorates, where our DFT code's match a calculation with all the electrons."}, "notes": ["Sites are numbered by element in the order of the structure's list, and are given only where an element's atoms differ by 0.05 e or more.", "A Bader charge is not an oxidation state: in a salt it's usually smaller, and in an alloy it also counts how the atoms share the space.", "Our own script averages the atoms' charges, and gives any maximum of the density on a bond between two like atoms of a non-metal or metalloid to those atoms.", "Electrons between the atoms, as in an electride, count as an atom's unless the density has a maximum there.", "The remaining notes are on the crystal's structure and ground state.", "r²SCAN can choose the wrong magnetic order in a metal."], "caution": "The crystal's structure or ground state is in some doubt; see the notes after the results.", "structure": {"cell": {"a": 4.109, "c": 10.532}, "sites": [["Gd", "2a", 0, 0, 0], ["Cu", "2a", 0, 0, 0.3712], ["Ga", "2a", 0, 0, 0.5936], ["Ga", "4b", 0, 0.5, 0.2491]], "relaxed_in": "r²SCAN", "starting_structure": "a calculated one from the Open Quantum Materials Database"}, "values": {"mean_charges_e": {"Gd": 1.54, "Cu": -0.63, "Ga": -0.3}, "charges_of_unlike_sites_e": {"Ga1": -0.55, "Ga2": -0.17}, "mean_basin_volumes_Å3": {"Gd": 18.4, "Cu": 16.3, "Ga": 18.1}}, "ground_state": {"method": "r²SCAN", "program": "our DFT code", "energy_above_hull_meV_per_atom": 0, "magnetic_order": "antiferromagnetic", "kind_of_order_is_decided_in_this_method": false}, "notes_on_the_results": {"notes": ["The remaining notes are on the crystal's structure and ground state.", "Learned potentials relaxed some other structures of this formula and put them higher, and DFT didn't calculate them, so one may still be lower.", "The magnetic order is undecided, since the lowest states are too close to rank with confidence."]}, "run_times": {"this_property": ["Our DFT code, r²SCAN single point with Bader charges (10 atoms, 486 k-points, spin-polarised): 89 s on 4 vCPUs (AMD EPYC)."]}}